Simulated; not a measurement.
{"formula": "BaDy2S4", "space_group": "Pnma", "property": "surface energy and band edges", "of": {"face": "(0 0 1)", "termination": "S, with BaS at 0.79 Å beneath it as cut"}, "method": {"name": "r²SCAN+rVV10 on a slab, with HSE06 for the band edges that are marked so", "program": "our DFT code", "known_error": "In our tests on ten faces, ionisation energies were on average 0.4 eV off in HSE06 and 0.8 in r²SCAN, and up to 1.1 and 1.7 too low (MgO), and seven faces' affinities 0.3 and 0.4 eV off on average, and up to 0.9 and 1.2; the surface energy is untested."}, "notes": ["The band edges are the crystal's own, and leave out the face's states in the gap.", "The cut breaks 12.2 Ba–S (3.25 to 3.37 Å) and 4.1 Dy–S (2.76 Å) bonds per nm², for the two new faces together.", "The band edges leave out the 4f levels of Dy, which may really lie in the gap and set the ionisation energy or the affinity.", "The slab is bare and stoichiometric. A learned potential (PET-OMat) chose its cut and starting positions, from which r²SCAN+rVV10 relaxed it, with its middle held. A reconstruction may have been missed.", "The remaining notes are on the crystal's structure and ground state.", "Dy is calculated as trivalent, with its 4f electrons held in the core, so their moment and levels are left out. Its PAW file is pslibrary's, regenerated with an added f projector that was set by agreement with VASP.", "The gap in r²SCAN+rVV10 is usually too narrow, but the 4f levels that are left out, above all Pr's and Tb's, can really lie inside a wide gap, and make the real one narrower still."], "structure": {"cell": {"a": 12.199, "b": 4.023, "c": 14.468}, "sites": [["Ba", "4c", 0.2427, 0.25, 0.1618], ["Dy", "4c", 0.0683, 0.25, 0.3919], ["Dy", "4c", 0.0784, 0.25, 0.8983], ["S", "4c", 0.0813, 0.25, 0.5776], ["S", "4c", 0.2922, 0.25, 0.8362], ["S", "4c", 0.3748, 0.25, 0.5231], ["S", "4c", 0.4783, 0.25, 0.2828]], "relaxed_in": "r²SCAN+rVV10", "starting_structure": "a calculated one from the Materials Project", "slab": {"atoms": 56, "thickness_A": 28.9, "surface_cell": {"a": 4.02, "b": 12.2, "gamma": 90.0}}}, "values": {"surface_energy_J_per_m2": 0.84, "ionisation_energy_eV": 5.82, "electron_affinity_eV": 3.79, "ionisation_energy_hse06_eV": 6.16, "electron_affinity_hse06_eV": 3.58, "gap_at_face_eV": 1.88, "filled_surface_states_above_valence_top_eV": 0.15, "tensile_surface_stress_averaged_over_directions_N_per_m": 0.3, "outer_atoms_move_out_from_slab_middle_A": {"S": -0.1}}, "ground_state": {"method": "r²SCAN+rVV10", "program": "our DFT code", "energy_above_hull_meV_per_atom": 0, "magnetic_order_without_4f_moments": "none"}, "run_times": {"this_property": ["The learned potential PET-OMat, first guess at the structure, which DFT may not use (28 atoms): 11 s on 4 vCPUs (AMD EPYC).", "The learned potential PET-OMat, screening and relaxations of candidate slabs, 4 runs: from 40 s (at most 128 atoms, 1 face) to 6.8 min (at most 128 atoms, 13 faces) on 16 vCPUs, summing to 14 min.", "Our DFT code, r²SCAN+rVV10 relaxation in a fixed cell, 6 runs (cell with vacuum): from 14 s to 60 s (both of those: 28 atoms, 8 k-points, 5 steps) on 16 vCPUs, summing to 4.0 min.", "Our DFT code, r²SCAN+rVV10 single point, 7 runs: from 21 s (56 atoms, 10 k-points, cell with vacuum) to 2.9 min (84 atoms, 10 k-points, cell with vacuum) on 16 vCPUs, summing to 6.6 min.", "Our DFT code, r²SCAN+rVV10 single point, 5 runs (28 atoms): from 33 s (3 k-points, cell with vacuum) to 78 s (10 k-points, cell with vacuum) on 4 vCPUs (Intel Xeon), summing to 4.1 min.", "Our DFT code, r²SCAN+rVV10 single point with band energies, 3 runs (10 k-points, cell with vacuum): from 64 s (56 atoms, bands at 21 k-points) to 3.6 min (84 atoms, bands at 15 k-points) on 16 vCPUs, summing to 7.6 min.", "Our DFT code, r²SCAN+rVV10 single point with band energies (28 atoms, 12 k-points, bands at 1 k-point): 41 s on 4 vCPUs (Intel Xeon).", "Our DFT code, HSE06 single point (28 atoms, 12 k-points): 2.4 min on 32 vCPUs (Intel Xeon).", "Our DFT code, HSE06 single point, 2 runs (28 atoms, 3 k-points, cell with vacuum): 4.0 to 4.2 min each on 16 vCPUs (Intel Xeon).", "Together these used 12 vCPU-hours.", "These runs were for 3 cuts of its faces together."]}}